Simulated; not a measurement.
{"step": "SiH3Cl* → SiH2Cl* + H*", "covered_by": "PF3*, 7 in the cell, or 4.4 a nm²", "face": "MnP-type RhSi(011)", "about": "Part of a network of reactions for the thermal atomic layer deposition of RhSi on itself. The slab was cut from the crystal at rev-vdW-DF2's lattice (a = 5.570, b = 3.107, c = 6.393 Å), and is 7.0 Å thick, with its lowest 50% of atoms held and Si outermost. In rev-vdW-DF2 it had the lowest surface energy of 38 endings of 9 low-index faces that aren't polar, each in its smallest cell, at chemical potentials midway between those of the film's equilibria with its two neighbouring solids. In rev-vdW-DF2's tests of this slab with Cl, CO and an adatom, a finer k-mesh than the energies' moved an energy of adsorption by up to 0.02 eV (1.2%), and more held layers by 0.05 eV (3.8%), where the percentages are of those energies' mean size. The film is taken to be this form of the crystal, though it may grow in another, or be amorphous.", "method": "Plane-wave PAW DFT in our DFT code. rev-vdW-DF2 made the structures and vibrations, from starts that learned potentials proposed, and r²SCAN+rVV10, optB88-vdW and RPBE are single points on those structures. optB88-vdW is close kin to rev-vdW-DF2, so their agreement shows little. RPBE has no dispersion, so it binds large fragments too weakly, to the slab and to each other. A star marks what is adsorbed. Energies are electronic, with no zero-point energy unless they say so. PET-MAD ran with D3 dispersion. The slab is Rh48Si48, with its lowest 48 atoms held, in a cell of 1.58 nm² by 25 Å, with a dipole correction. Its k-mesh is 2×2 shifted for structures and 2×2 shifted for energies, which are extrapolated from a Gaussian smearing of 0.2 eV. Each energy had a search for lower electronic states. rev-vdW-DF2's also tested for a magnet, and the other methods have spin only where it found one. In a bond or a structure the slab's atoms are marked (s) and the layer's (l), and z is from the slab's highest atom under the layer alone. Atoms count as bonded within 1.22 times the sum of their covalent radii plus 0.1 Å, and hollows of different stacking aren't told apart. Wavenumbers are with the slab held still, so by the reduced mass the stretch of a bond to one of its atoms is too low, by up to about half where that atom is much the lighter. The layer is held still too, so the stretch of a heavy atom's bond to one of its light atoms can be several times too low. The layer's copies are spectators, and whatever the equation names is added to them. Every structure has that same count, which stay whole on the slab but are arranged anew, and its energy is taken against the layer alone, as its own search arranged it, which needn't be the lowest way. What is added can squeeze the spectators into the rest of a small cell, which can cost more than on a wide face at this coverage. Only a metal atom that is added, bare or in a complex, may bond to spectators, and not if one of its ligands is their like. Any other bond to one counts as another species, and so as another step. Whether such a layer would form, or last at a process's temperature, isn't tested here. Each reactant and product is at its lowest found, in a cell of its own with the whole layer. But SiH3Cl* was sought by landing the free molecule, so a lower form may lie behind a barrier. A path may pass through such a form, and the values still count from the given one.", "the_layer_alone_in_rev-vdW-DF2": {"copies_by_their_bonds": {"P to 1 Rh": 7}}, "search": "The learned potential PET-MAD began 18 scans and 40 guesses with the bonds half made, tried tops in 64 further arrangements of the spectators, and refined the lowest. DFT tried 3 of its lowest paths, and a lower one may exist. Moves between sites, of the spectators too, are taken to be faster than the step.", "known_errors": ["Against 15 barriers of small molecules on Ru, Rh, Ir and NiAl, derived from measurements (three are those of functionals that match molecular beams, one of them RPBE), the mean absolute error was 0.41 eV (46% of the mean size) in rev-vdW-DF2, 0.50 (55%) in r²SCAN+rVV10, 0.35 (39%) in optB88-vdW and 0.16 (18%) in RPBE. On average rev-vdW-DF2 put the 7 from the gas 0.56 eV (77%) too low, the 5 splittings on the surface 0.29 eV (31%) too low and the 3 recombinations 0.28 eV (22%) too high. In rev-vdW-DF2, 29 differences between them of over 0.2 eV (0.87 on average) were 58% off, and 86% had the right sign. So rev-vdW-DF2 missed our pass mark (0.2 eV and 25%, with differences under 50% off and 85% right in sign). RPBE met it. Trends between faces are barely tested. No measured case had a halogen, a precursor or a large ligand, or was on Mo or a silicide.", "That check is of clean faces. Among spectators only two values were checked, water's binding among O on Ru and CO's barrier to burning among O on Rh (with 0.44 of a layer, against the measured 0.5), and the mean absolute error was 0.18 eV (20% of the mean size) in rev-vdW-DF2, 0.33 (37%) in r²SCAN+rVV10, 0.18 (21%) in optB88-vdW and 0.27 (30%) in RPBE. These are too few for a pass.", "A lower arrangement may exist. A fragment that is no step's reactant has seldom had such a start.", "Of 161 random states and tops on covered faces, a search twice as long from another seed found one lower by over 0.1 eV for 29 (18%), by 1.12 eV at most, and only a higher one for 25. It found one for 1 of the 2 that had none.", "In 14 random cases with no spin in the narrower cells, VASP's r²SCAN+rVV10 gave the saddles' heights over their two ends within 0.008 eV of this program's on average (1.0% of their mean size), and 0.04 eV at worst."], "outcome": "The top is a saddle that was converged on DFT's forces, with a negative curvature along its mode. DFT relaxations from its two sides gave the structures before and after it. Those could stop at 0.05 eV/Å, so either may be a shelf and no true minimum.", "top_above_the_reactants_eV": {"covered": {"rev-vdW-DF2": 0.15, "r²SCAN+rVV10": -0.04, "optB88-vdW": 0.28, "RPBE": 0.72, "range": "0.76 eV, 255% of their mean size (0.32 eV without RPBE)"}, "clean": {"rev-vdW-DF2": 0.18, "r²SCAN+rVV10": 0.2, "optB88-vdW": 0.13, "RPBE": 0.17}}, "top_above_the_free_molecule_eV": {"covered": {"rev-vdW-DF2": -0.13, "r²SCAN+rVV10": -0.37, "optB88-vdW": -0.14, "RPBE": 1.03, "range": "1.40 eV, 335% of their mean size (0.24 eV without RPBE)", "signs": "differ, but only by RPBE's"}, "clean": {"rev-vdW-DF2": -0.43, "r²SCAN+rVV10": -0.49, "optB88-vdW": -0.42, "RPBE": 0.25}}, "top_above_the_products_eV": {"covered": {"rev-vdW-DF2": 0.66, "r²SCAN+rVV10": 0.75, "optB88-vdW": 0.66, "RPBE": 0.29, "range": "0.46 eV, 78% of their mean size (0.09 eV without RPBE)"}, "clean": {"rev-vdW-DF2": 1.26, "r²SCAN+rVV10": 1.4, "optB88-vdW": 1.2, "RPBE": 1.14}}, "reaction_energy_eV": {"covered": {"rev-vdW-DF2": -0.51, "r²SCAN+rVV10": -0.8, "optB88-vdW": -0.37, "RPBE": 0.43, "range": "1.23 eV, 233% of their mean size (0.43 eV without RPBE)", "signs": "differ, but only by RPBE's"}, "clean": {"rev-vdW-DF2": -1.09, "r²SCAN+rVV10": -1.2, "optB88-vdW": -1.06, "RPBE": -0.97}}, "rise_of_the_top_from_the_clean_face_eV": {"rev-vdW-DF2": 0.3, "r²SCAN+rVV10": 0.12, "optB88-vdW": 0.28, "RPBE": 0.77, "range": "0.65 eV, 177% of their mean size (0.18 eV without RPBE)", "signs": "agree"}, "rates": {"about": "By transition-state theory, at kT/h over the highest in free energy of the top and the two sides, with no tunnelling, diffusion or count of equivalent paths. Where two fragments meet, a constant is per site, and is to be multiplied by both coverages. The adsorbate's atoms vibrate harmonically on a rigid slab, with imaginary modes and those under 50 cm⁻¹ raised to that, which understates the entropy of what is loosely bound. They leave out the layer's own vibrations and the entropy of its arrangements.", "°C": [200, 300, 400], "forward": {"rev-vdW-DF2_zero_point_change_to_the_top_eV": -0.02, "rev-vdW-DF2_prefactor_over_the_top_at_300_°C_per_s": "7.0e+10", "log10_rate_constant_per_s": {"rev-vdW-DF2": [9.4, 9.7, 9.8], "r²SCAN+rVV10": [11.5, 11.4, 11.3], "optB88-vdW": [8.1, 8.5, 8.8], "RPBE": [3.3, 4.6, 5.5], "range": [8.2, 6.8, 5.8], "range_without_RPBE": [3.4, 2.9, 2.5]}}, "backward": {"rev-vdW-DF2_zero_point_change_to_the_top_eV": -0.04, "rev-vdW-DF2_prefactor_over_the_top_at_300_°C_per_s": "9.9e+12", "log10_rate_constant_per_s": {"rev-vdW-DF2": [6.3, 7.5, 8.3], "r²SCAN+rVV10": [5.3, 6.7, 7.6], "optB88-vdW": [6.4, 7.6, 8.4], "RPBE": [10.3, 10.8, 11.1], "range": [5.0, 4.1, 3.5], "range_without_RPBE": [1.1, 0.9, 0.8]}}, "from_the_gas": {"about": "Of an ideal gas that is trapped at every collision, and then either leaves or takes this step, on 15 sites a nm². It assumes a free way to where the path begins, which may be a ready hole in the layer, so the real chance may be orders of magnitude lower.", "collisions_per_site_and_s_at_10_Pa": [9900.0, 9000.0, 8300.0], "log10_chance_per_collision_if_the_way_in_is_free": {"rev-vdW-DF2": [-3.2, -3.3, -3.3], "r²SCAN+rVV10": [-0.7, -1.2, -1.5], "optB88-vdW": [-3.1, -3.2, -3.3], "RPBE": [-15.5, -13.5, -12.0], "range": [14.8, 12.3, 10.5], "range_without_RPBE": [2.5, 2.1, 1.8]}}}, "in_rev-vdW-DF2": {"apart": {"SiH3Cl*": "it lies clear of the slab", "H*": "H to 1 Si", "SiH2Cl*": "Si to 1 Rh; Cl to 1 Si"}, "along_the_path": {"before": {"eV_against_the_top_on_the_structures_mesh": -0.09, "parting_Si1–H2_Å": 1.53, "bonded": "no bond to the slab"}, "top": {"eV_against_the_top_on_the_structures_mesh": 0.0, "parting_Si1–H2_Å": 1.73, "bonded": "Si to 1 Rh; H to 1 Rh"}, "after": {"eV_against_the_top_on_the_structures_mesh": -0.16, "parting_Si1–H2_Å": 2.38, "bonded": "Si to 1 Rh; H to 2 Rh"}}, "at_the_top": {"bonds_to_the_slab_Å": {"Si1–Rh(s)": [2.53], "H2–Rh(s)": [1.68]}, "own_bonds_Å": {"Si1–H2": 1.73, "Si1–H3": 1.48, "Si1–H4": 1.49, "Si1–Cl5": 2.08}, "bader_charge_e": 0.1, "bader_charges_e": {"Si1": 2.42, "H2": -0.37, "H3": -0.62, "H4": -0.63, "Cl5": -0.71}, "work_function_eV": {"the_layer_alone": 5.37, "with_it": 5.39}, "wavenumbers_cm-1": "21i 63 107 131 226 382 476 498 734 775 884 958 1660 2138 2227", "to_the_nearest_spectators_Å": ["H3–F(l) 2.34", "H4–F(l) 2.45", "Cl5–F(l) 3.03"], "structure_Å": "Si1 0.00 0.00 2.27; H2 0.97 -0.71 1.02; H3 0.48 1.32 2.74; H4 -1.47 -0.13 2.52; Cl5 0.83 -1.34 3.63; Rh(s) 0.21 0.08 -0.25; F(l) -0.70 3.33 2.80; F(l) -3.83 -0.56 2.99; F(l) 1.11 -4.28 2.98"}}, "notes": ["SiH3Cl* is bound differently on the clean face (Si to 1 Rh; H to 1 Rh), so the two faces' values are of unlike states.", "Where a top lies below the reactants or the products, the barrier is only the rise to the higher of those.", "In RPBE the reactant lies above the free molecule at this structure, so barriers and rates from that state mean little there."], "doubts": ["The barrier to getting through the layer from the gas has no estimate here, and may be what limits this step.", "Some of these results are doubtful; see the notes after them."], "notes_on_the_results": {"doubts": ["In rev-vdW-DF2 1 of 6 starts of SiH3Cl* didn't stay as they were. The lowest of those became SiH2Cl* + H*, 0.47 eV above the given state, which may be short-lived.", "In rev-vdW-DF2 3 of 5 starts of SiH3Cl* on the clean face didn't stay as they were. The lowest of those became SiH2* + Cl* + H*, 1.19 eV below the given state, which may be short-lived.", "In rev-vdW-DF2 1 of 5 starts of SiH2Cl* on the clean face didn't stay as they were. The lowest of those became SiH2* + Cl*, 0.11 eV below the given state, which may be short-lived."]}, "run_times": ["a search for a fragment's layers with the learned potential PET-MAD (144 atoms): 4,945 s on 16 vCPUs (AMD EPYC).", "anneals by molecular dynamics, and relaxations with a learned potential, and not DFT (124 atoms): 67 s on one shared H100.", "relaxations with a learned potential, and not DFT (124 atoms): 1 s on one shared H100.", "rev-vdW-DF2 relaxation of a slab in our DFT code, 5 runs (124 atoms): 134 to 338 s each on 16 vCPUs (AMD EPYC, Intel Xeon).", "rev-vdW-DF2 single point on a slab in our DFT code, with a search for lower electronic states, 3 runs (124 to 129 atoms): 97 to 423 s each on 16 vCPUs (AMD EPYC, Intel Xeon).", "a search for a fragment's poses with the learned potential PET-MAD (101 atoms): 338 s on 16 vCPUs (AMD EPYC).", "a search for a step's saddles with the learned potential PET-MAD, 2 runs (101 to 129 atoms): 879 to 1,349 s each on 16 vCPUs (AMD EPYC).", "a search for a fragment's poses among spectators with the learned potential PET-MAD (129 atoms): 626 s on 16 vCPUs (Intel Xeon).", "rev-vdW-DF2 search for a saddle and its ends in our DFT code, with the learned potential PET-MAD choosing the steps (129 atoms): 1,340 s on 16 vCPUs (Intel Xeon).", "r²SCAN+rVV10 single point on a slab in our DFT code, with a search for lower electronic states, 2 runs (124 to 129 atoms): 164 to 180 s each on 16 vCPUs (AMD EPYC).", "optB88-vdW single point on a slab in our DFT code, with a search for lower electronic states, 2 runs (124 to 129 atoms): 51 to 60 s each on 16 vCPUs (AMD EPYC).", "RPBE single point on a slab in our DFT code, with a search for lower electronic states, 2 runs (124 to 129 atoms): 38 to 39 s each on 16 vCPUs (AMD EPYC).", "rev-vdW-DF2 force constants of an adsorbate by finite differences in our DFT code (129 atoms): 991 s on 16 vCPUs (Intel Xeon)."]}